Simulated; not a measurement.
{"formula": "FePd5Au2", "space_group": "I4/mmm", "property": "optical response and colour of a metal", "method": {"name": "r²SCAN", "program": "dft", "known_error": "In our tests on 21 metals, its reflectance near 633 nm missed the measured one by 4 percentage points in the median, but by 19 to 28 in copper, TiN and AuAl₂, and in an earlier test by 38 in VN."}, "notes": ["The spectrum is that of independent particles, without local fields or spin–orbit coupling. The free electrons' damping isn't calculated, but taken as 0.1 eV. The transitions between bands are smeared by 0.1 eV, and their lifetimes, which would smooth peaks and dips, are left out.", "A reflectance is a flat surface's at normal incidence, and the colour is that of its mirror reflection in daylight. They and ε are means over polarisations. The film is free-standing and has that mean ε, and the sunlight is AM1.5G. The sphere is far smaller than the wavelength, and a value for a range is a mean over photon energy.", "r²SCAN puts the filled d bands of Au too high, so any transitions from them begin too low, in a true metal by some tenths of an eV. These are the figures of the magnetic order that is given, and can change much with that order. The plasma energy and colour can be far off if the moments are false.", "The lowest plasmon is taken as the first energy at which ε₁ rises through zero with an ε₂ under 2, or under 5 if that zero is sharp.", "The remaining notes are on the crystal's structure and ground state.", "r²SCAN puts the magnetic metals Cr, Fe and Co too low in energy beside many of their compounds, so one that has been made can seem unstable, most of all where that element is among its competing phases.", "r²SCAN can give a metal moments that are too large, or that the real one lacks, and can choose the wrong order."], "values": {"unscreened_plasma_energy_of_free_electrons_eV": 5.17, "least_unscreened_plasma_energy_over_polarisations_eV": 4.93, "polarisation_of_plasmon_and_onset": "none, as they are those of the mean ε", "lowest_plasmon_eV": null, "interband_onset_eV": null, "reflectance_percent": {"450 nm": 58, "550 nm": 62, "633 nm": 65, "650 nm": 65}, "permittivity_at_633_nm": {"ε1": -10, "ε2": 19}, "interband_ε2": {"0.5 eV": 98, "0.75 eV": 64, "1 eV": 45, "1.25 eV": 34, "1.5 eV": 25, "2 eV": 18, "3 eV": 12, "5 eV": 5.0}, "plasmonic_quality_−ε1/ε2_at_633_nm": 0.52, "colour_CIELAB": {"L*": 83, "a*": 1, "b*": 4, "C*": 4}, "sunlight_absorbed_by_an_opaque_piece_percent": 31, "daylight_through_a_10_nm_film_percent": 24, "width_of_hyperbolic_range_eV": 0.0, "absorption_of_a_small_sphere_in_water_um2_per_um3": {"400 to 700 nm": 17, "700 to 1350 nm": 3.9}, "mean_interband_ε2_from_800_to_2500_nm": 49}, "structure": {"cell": {"a": 5.627, "c": 7.74}, "sites": [["Fe", "2a", 0, 0, 0], ["Pd", "2b", 0, 0, 0.5], ["Pd", "8f", 0.25, 0.25, 0.25], ["Au", "4c", 0, 0.5, 0]], "relaxed_in": "r²SCAN", "starting_structure": "a calculated one from the Alexandria database"}, "ground_state": {"method": "r²SCAN", "program": "dft", "energy_above_hull_meV_per_atom": 48, "magnetic_order": "ferromagnetic"}, "notes_on_the_results": {"notes": ["The free electrons' plasma energy is 5.17 eV (5.3 across c and 4.9 along c). The mean ε₁ first rises through zero at 7.36 eV, but with an ε₂ of 2.7 that is too damped to count as a plasmon. With such a loss a zero counts only if its width is under a fifth of its energy, and this one's width is 4.78 eV. The mean ε has no plasmon up to 24 eV.", "The mean ε₂ of the transitions between bands is already over 1 at 0.3 eV, the lowest energy that is looked at, so no onset is given.", "The absorption of a small sphere of it in water has no strong, clear peak between 0.5 and 5 eV, but rises to 97 μm² per μm³ by 5 eV. The sphere's plasmon needs ε₁ near −3.5 and a small ε₂."]}, "run_times": {"this_property": ["r²SCAN single point with independent-particle optics (8 atoms, 10×10×10 k-mesh, 144 bands, k·p interpolation between the k-points, spin-polarised): 94 s on 16 vCPUs (AMD EPYC)."]}}